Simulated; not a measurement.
{"formula": "C2H6MgO6", "space_group": "Pbca", "property": "spin–orbit splittings at the band edges", "method": {"name": "r²SCAN with spin–orbit coupling", "program": "dft", "known_error": "In our tests on 11 semiconductors with no atom heavier than tellurium, r²SCAN's split-off energies were typically 5% under the measured ones (in Carrier and Wei, arXiv:cond-mat/0403409), while its gaps are usually too narrow, and its spin splittings have had only one test against measurement (Sakano et al., arXiv:1205.3005)."}, "notes": ["The bands, and so the gap, were made self-consistent with spin–orbit coupling, with no atom moved.", "The crystal has an inversion, which with time reversal keeps every level twofold, so no band's spins are split.", "The remaining notes are on the crystal's structure and ground state.", "The gap in r²SCAN+rVV10 is typically 20 to 30% too narrow, by our tests."], "structure": {"cell": {"a": 7.104, "b": 8.652, "c": 8.446}, "sites": [["Mg", "4a", 0, 0, 0], ["H", "8c", 0.0829, 0.1703, 0.314], ["H", "8c", 0.1409, 0.0054, 0.6218], ["H", "8c", 0.1506, 0.6179, 0.9834], ["C", "8c", 0.0206, 0.2414, 0.7358], ["O", "8c", 0.0191, 0.1032, 0.7826], ["O", "8c", 0.0429, 0.7167, 0.3963], ["O", "8c", 0.2158, 0.5297, 0.032]], "relaxed_in": "r²SCAN+rVV10", "starting_structure": "a calculated one from the Materials Project"}, "values": {"r²SCAN_gap_without_the_coupling_eV": 5.55, "r²SCAN_gap_with_the_coupling_eV": 5.55, "valence_top_at": "Γ", "conduction_bottom_at": "Γ", "valence_spin_splitting_meV": 0, "valence_spin_splitting_coefficient_α_eV_Å": 0, "conduction_spin_splitting_meV": 0, "conduction_spin_splitting_coefficient_α_eV_Å": 0}, "ground_state": {"method": "r²SCAN+rVV10", "program": "dft", "energy_above_hull_meV_per_atom": 76, "magnetic_order": "none"}, "notes_on_the_results": {"notes": ["Without the coupling, neither edge is a threefold level that lies clear of the other bands, so no split-off energy is given."]}, "run_times": {"this_property": ["r²SCAN single point (60 atoms, 16 k-points): 18 s on 4 vCPUs (AMD EPYC).", "r²SCAN single point (60 atoms, 72 k-points): 12 s on 16 vCPUs (AMD EPYC).", "r²SCAN single point with band energies, 2 runs (60 atoms, 16 k-points): 10 s (bands at 11 k-points) and 19 s (bands at 60 k-points) on 16 vCPUs (AMD EPYC).", "r²SCAN+SOC single point with band energies (60 atoms, 16 k-points, with a search for the band edges over many further k-points): 22 s on 16 vCPUs (AMD EPYC).", "Together these used 18 vCPU-minutes."]}}